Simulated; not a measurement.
{"formula": "WCr22C6", "space_group": "Fm-3m", "property": "altermagnetism and spin splitting", "method": {"name": "r²SCAN", "program": "dft", "known_error": "Its classing of a given order agreed with a second analysis for all 137 antiferromagnets in our tests, so it is as sure as the calculated order and structure."}, "notes": ["The values leave out spin–orbit coupling.", "The remaining notes are on the crystal's structure and ground state.", "r²SCAN puts the magnetic metals Cr, Fe and Co too low in energy beside many of their compounds, so one that has been made can seem unstable, most of all where that element is among its competing phases.", "r²SCAN can give a metal moments that are too large, or that the real one lacks, and can choose the wrong order."], "caution": "The crystal's structure or ground state is in some doubt; see the notes after the results.", "values": {"is_altermagnet": false, "largest_spin_moment_within_a_sphere_μB": 2.3}, "structure": {"cell": {"a": 10.724}, "sites": [["W", "4a", 0, 0, 0], ["Cr", "8c", 0.25, 0.25, 0.25], ["Cr", "32f", 0.3825, 0.3825, 0.3825], ["Cr", "48h", 0, 0.1717, 0.1717], ["C", "24e", 0.274, 0, 0]], "relaxed_in": "r²SCAN", "starting_structure": "a calculated one from the Materials Project"}, "ground_state": {"method": "r²SCAN", "program": "dft", "energy_above_hull_meV_per_atom": 137, "magnetic_order": "antiferromagnetic"}, "notes_on_the_results": {"notes": ["In the calculated order, spins are opposed in all of the Cr3–Cr3 pairs at 2.38 Å and in all of the Cr1–Cr2 pairs at 2.46 Å. An element's sites are numbered as they come in the structure. The real crystal's pattern can be another.", "It isn't an altermagnet, since an inversion takes one spin's atoms to the other's, which makes the two spins' bands the same at every k-point. None of the orders that were searched is one.", "The remaining notes are on the crystal's structure and ground state.", "In its magnetic order, a distortion strains the crystal by up to 0.6% and shifts atoms by up to 0.05 Å, which is averaged out in the structure that is given."]}}